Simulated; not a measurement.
{"material": "amorphous Ge₁₂Si₉S₇₉", "family": "selector and phase-change alloys", "design": {"base": "S", "second": "Si", "second_percent": 9, "third": "Ge", "third_percent": 12, "fourth": null, "fourth_percent": 0}, "nominal_atomic_percent": {"Ge": 12.0, "S": 79.0, "Si": 9.0}, "method": "One cell of this glass, which learned potentials quenched from the melt and DFT then relaxed. One cell's values scatter about the glass's. The melts were cooled under a load, which was chosen to bring six trial glasses near their measured densities. So fast a quench leaves more disorder than a real glass has, and the composition may really crystallise or unmix. VASP then calculated the cells in r²SCAN+rVV10 at one k-point, without spin. A cell counts as relaxed if no force is over 0.15 eV/Å. A learned potential proposes how the ions follow a strain or a field, and directions in which it slides are pinned. That can leave one cell's modulus a fifth too high. The moduli are Voigt's averages, an upper bound. Neighbours are counted within 0.4 Å of the sum of their covalent radii but not across four-membered rings, and their means are over the atoms. The mean bond length averages each kind of bond's median. The formation energy is from the elements' crystals and molecules, whose runs had their own cutoff and k-meshes, with no correction. The electrons' responses are plain r²SCAN's. The spectrum is of independent electrons on a finer mesh, with the empty bands raised by HSE06's shift. Tauc's line is fitted where α is 100,000 to 400,000 per cm. The index is at 1550 nm, from that spectrum alone. The index leaves out the defects' absorption, below the Tauc gap or under 0.25 eV in r²SCAN. A nearly gapless cell's index can be a fifth from the others'.", "check_against_measurements": {"summary": "Against measurements on chalcogenide films and glasses, this method's mean error, and its root-mean-square error in a change, were: density 3% low and 4% (32 cases, and 1 with no value); Young's modulus 14% low and 20% (32 cases); index 7% high and 11% (18 cases); dielectric constant κ 4% high and 24% (8 cases, and 2 with no value); Tauc gap 22% low and 29% (27 cases). Over amorphous materials of all sorts, they were 1% high and 2% for 50 bond lengths, and 1% high and 13% for 53 coordination numbers. Between like materials the Tauc gap did no better than predicting no change. There were too few cases to judge dielectric constant κ. No formation energy or thermal conductivity was compared.", "properties": {"density": {"bar": "met", "least_change_taken_as_resolved": "10%"}, "Young's modulus": {"bar": "missed, with an error in a change of 20%, against a bar of 13% and 44% for predicting no change", "least_change_taken_as_resolved": "22%"}, "refractive index": {"bar": "missed, with an error in a change of 11%, against a bar of 3.5% and 22% for predicting no change", "least_change_taken_as_resolved": "13%"}, "mean bond length": {"bar": "missed, with an error in a change of 2.7% among films, against a bar of 2% and 22% for predicting no change", "least_change_taken_as_resolved": "4%"}, "mean coordination number": {"bar": "missed, with an error in a change of 13% (15% among films), against a bar of 10% and 69% for predicting no change", "least_change_taken_as_resolved": "17%"}}, "failed": {"Tauc gap, between like materials": "an error in a change of 29%, against a bar of 9% and 24% for predicting no change"}}, "atoms_in_the_cell": {"Ge": 12, "S": 79, "Si": 9}, "density_g_per_cm3": 2.186, "youngs_modulus_gpa": 9.131, "mean_coordination": 2.42, "mean_bond_length_angstrom": 2.151, "formation_energy_ev_per_atom": -0.252, "static_dielectric_constant": 4.788, "refractive_index": 1.981, "bulk_modulus_gpa": 6.938, "shear_modulus_gpa": 3.565, "electronic_dielectric_constant": 3.994, "hse06_gap_between_levels_at_gamma_ev": 2.991, "failures": [], "structure_from_the_learned_potential": {"cubic_cell_side_angstrom": 14.009, "positions_angstrom": {"Ge": [[7.063, 3.095, 4.679], [4.865, 8.527, 11.871], [12.16, 3.383, 13.606], [1.438, 4.659, 10.134], [9.594, 5.567, 13.35], [7.799, 1.813, 8.008], [1.742, 8.002, 1.236], [2.495, 13.379, 3.219], [13.739, 7.797, 9.605], [10.14, 9.769, 4.033], [5.032, 13.872, 7.487], [7.466, 4.516, 1.729]], "S": [[0.598, 0.401, 11.974], [1.886, 9.193, 3.117], [12.486, 9.597, 12.152], [6.142, 0.852, 9.14], [12.447, 2.376, 2.756], [2.983, 13.634, 10.123], [12.732, 12.265, 2.786], [13.165, 0.299, 13.465], [8.337, 3.792, 13.839], [10.972, 0.977, 3.134], [6.821, 9.432, 11.199], [3.495, 8.521, 10.121], [4.662, 13.63, 2.787], [3.53, 6.72, 1.638], [4.172, 9.768, 6.914], [8.669, 4.173, 3.575], [0.047, 11.535, 1.467], [8.627, 11.149, 4.941], [11.021, 11.111, 6.894], [10.668, 12.147, 11.913], [11.566, 1.359, 12.781], [13.733, 3.23, 10.143], [7.978, 13.89, 12.318], [10.414, 6.745, 1.037], [12.936, 13.511, 5.778], [13.863, 6.805, 1.223], [11.859, 9.802, 5.514], [11.287, 5.637, 8.431], [6.577, 12.737, 13.288], [7.373, 0.991, 4.051], [7.223, 3.638, 6.831], [11.185, 13.44, 1.856], [11.552, 3.873, 1.704], [5.803, 5.364, 11.038], [3.531, 12.442, 11.712], [2.005, 9.248, 13.395], [3.652, 6.817, 5.168], [6.894, 6.678, 1.68], [1.44, 1.247, 3.819], [11.339, 4.89, 12.187], [9.286, 2.521, 9.533], [2.481, 5.009, 8.203], [9.074, 10.505, 6.86], [9.006, 12.782, 10.909], [0.846, 5.847, 7.291], [9.154, 0.351, 7.031], [11.84, 2.601, 7.015], [0.788, 6.543, 11.145], [2.069, 12.29, 5.122], [12.053, 0.132, 9.104], [0.9, 7.865, 7.684], [4.334, 1.368, 5.971], [9.288, 7.711, 4.062], [11.977, 5.428, 5.089], [5.286, 6.434, 12.643], [7.888, 5.863, 10.559], [5.128, 3.872, 3.824], [6.885, 7.647, 6.439], [13.648, 9.891, 10.463], [5.984, 12.541, 5.986], [10.671, 6.054, 6.476], [0.26, 5.975, 3.078], [13.296, 7.041, 4.501], [4.714, 13.557, 12.979], [11.526, 7.441, 9.349], [5.555, 3.385, 1.873], [6.276, 10.431, 9.473], [0.365, 3.483, 13.676], [1.736, 12.732, 1.203], [2.767, 3.364, 11.406], [10.548, 10.013, 11.783], [8.47, 9.632, 1.318], [1.153, 1.215, 7.35], [3.474, 12.597, 8.434], [8.542, 7.036, 12.04], [5.305, 9.212, 3.668], [10.384, 10.241, 1.849], [5.843, 7.039, 8.148], [3.998, 9.721, 13.58]], "Si": [[10.562, 1.405, 8.251], [0.842, 2.53, 11.839], [5.079, 8.347, 5.591], [4.986, 8.931, 8.669], [8.742, 7.622, 2.015], [5.519, 0.15, 4.667], [0.95, 0.074, 5.526], [3.594, 7.947, 3.371], [13.059, 0.891, 7.378]]}}, "structure_relaxed_by_dft": {"cubic_cell_side_angstrom": 14.057, "positions_angstrom": {"Ge": [[7.069, 3.224, 4.729], [4.862, 8.521, 11.962], [12.127, 3.346, 13.652], [1.374, 4.581, 10.1], [9.565, 5.596, 13.345], [7.862, 1.836, 8.025], [1.713, 7.984, 1.253], [2.586, 13.389, 3.285], [13.769, 7.749, 9.582], [10.173, 9.94, 3.948], [5.067, 13.988, 7.552], [7.443, 4.722, 1.783]], "S": [[0.424, 0.33, 11.944], [1.811, 9.262, 3.086], [12.64, 9.589, 12.19], [6.217, 0.889, 9.202], [12.789, 2.578, 2.716], [3.042, 13.767, 10.227], [12.94, 12.259, 2.833], [13.16, 0.266, 13.54], [8.325, 3.856, 13.994], [11.534, 1.136, 3.429], [6.825, 9.405, 11.274], [3.514, 8.495, 10.19], [4.725, 13.843, 2.842], [3.559, 6.809, 1.713], [4.181, 9.89, 7.043], [8.632, 4.408, 3.648], [0.153, 11.649, 1.401], [8.67, 11.362, 4.812], [10.94, 11.088, 6.937], [10.785, 12.078, 11.783], [11.485, 1.289, 12.972], [13.701, 3.157, 10.1], [8.099, 13.747, 12.508], [10.464, 6.862, 0.891], [13.094, 13.268, 5.943], [13.976, 6.632, 1.306], [11.813, 9.828, 5.524], [11.235, 5.617, 8.388], [6.605, 12.611, 13.342], [7.43, 1.128, 4.105], [7.3, 3.706, 6.901], [11.441, 13.597, 2.17], [11.617, 3.926, 1.705], [5.617, 5.432, 10.956], [3.539, 12.52, 11.787], [1.959, 9.193, 13.419], [3.56, 6.985, 5.251], [6.956, 6.898, 1.55], [1.405, 1.123, 3.911], [11.29, 4.814, 12.192], [9.4, 2.51, 9.517], [2.38, 4.922, 8.147], [8.977, 10.629, 6.722], [9.073, 12.758, 10.96], [0.759, 5.812, 7.256], [9.165, 0.343, 7.022], [11.959, 2.449, 6.953], [0.739, 6.466, 11.124], [2.227, 12.258, 5.178], [12.051, 0.059, 9.138], [0.867, 7.834, 7.663], [4.384, 1.46, 6.047], [9.337, 7.864, 3.943], [11.892, 5.444, 5.044], [5.219, 6.367, 12.662], [7.796, 5.495, 10.622], [5.098, 3.969, 3.918], [6.861, 7.76, 6.427], [13.734, 9.841, 10.431], [6.041, 12.684, 6.031], [10.617, 6.083, 6.449], [0.336, 5.992, 3.229], [13.239, 7.046, 4.51], [4.794, 13.531, 13.064], [11.55, 7.402, 9.33], [5.529, 3.583, 1.949], [6.253, 10.524, 9.638], [0.293, 3.427, 13.634], [1.898, 12.772, 1.233], [2.689, 3.264, 11.373], [10.688, 9.93, 11.884], [8.594, 9.818, 1.181], [1.169, 1.115, 7.406], [3.492, 12.74, 8.521], [8.532, 6.898, 11.832], [5.228, 9.37, 3.746], [10.506, 10.401, 1.753], [5.942, 7.163, 8.207], [3.922, 9.753, 13.622]], "Si": [[10.627, 1.353, 8.218], [0.745, 2.455, 11.806], [5.022, 8.48, 5.661], [5.017, 9.01, 8.769], [8.833, 7.804, 1.88], [5.578, 0.265, 4.735], [1.008, 13.971, 5.62], [3.546, 8.075, 3.422], [13.132, 0.733, 7.425]]}}, "run_times": ["melt and quench on a learned NEP in LAMMPS, and an anneal on PET-MAD-S 1.6, 6 runs (100 atoms): 1,146 to 1,218 s each on 4 vCPUs (AMD EPYC).", "r²SCAN+rVV10 relaxation in VASP, 6 runs (100 atoms): 342 to 924 s each on 16 vCPUs (AMD EPYC).", "r²SCAN response to a field in VASP, 4 runs (100 atoms): 739 to 1,937 s each on 16 vCPUs (AMD EPYC, Intel Xeon).", "r²SCAN+rVV10 force constants in VASP, 4 runs (100 atoms): 497 to 1,273 s each on 16 vCPUs (AMD EPYC).", "r²SCAN+rVV10 elastic constants in VASP, 6 runs (100 atoms): 724 to 1,589 s each on 16 vCPUs (AMD EPYC, Intel Xeon).", "HSE06 levels in VASP, 4 runs (100 atoms): 141 to 200 s each on 16 vCPUs (AMD EPYC, Intel Xeon).", "r²SCAN optical spectrum in VASP, 4 runs (100 atoms): 499 to 835 s each on 16 vCPUs (AMD EPYC)."]}